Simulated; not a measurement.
{"formula": "NpMoO4(OH)2", "space_group": "P-1", "property": "magnetic ground state among collinear orders", "method": {"name": "r²SCAN+U (U = 1 eV on Np and 2.7 eV on Mo)", "program": "dft", "known_error": "Our tests don't give its error for the magnetic order of a compound of Np or Pu, and it can choose the wrong order, or give one to a crystal that really has none."}, "notes": ["The moments are spins alone, and a site's is that within a sphere whose radius is about 0.4 of its atom's shortest bond. That holds only a third to three quarters of a 4d or 5d ion's spin.", "A label such as O1 counts that element's sites, in the structure's order.", "The values with spin–orbit coupling rest on a further run, with no atom moved and the spins started along c. All the others leave it out. A small change in an actinide's spin doesn't show that the coupling matters little.", "The moments on neptunium are the spins alone, without the orbital moment, which opposes the spin and is usually as large or larger. The real moments on neptunium, and their order, may be quite different, or they may vanish.", "The gap in r²SCAN+U may be too narrow, but a U on Mo or W can also open a gap in a crystal that is really a metal."], "caution": "Some of these results are doubtful; see the notes after them.", "values": {"magnetic_order": "ferromagnetic", "kind_of_order_is_decided_in_this_method": true, "net_moment_μB_per_formula_unit": 3.0, "magnetisation_T": 0.31, "site_moments_μB": {"Np": 1.75, "Mo": 0.52, "O1": -0.07, "O2": -0.09}, "with_spin_orbit": {"sizes_of_spin_moments_μB": {"Np": 1.65, "Mo": 0.52}, "net_spin_moment_μB_per_formula_unit": 2.91}, "without_it_on_the_same_k_points": {"sizes_of_spin_moments_μB": {"Np": 1.75, "Mo": 0.52}, "net_spin_moment_μB_per_formula_unit": 3.0}, "list_of_orders": [{"order": "parallel spins", "energy_meV_per_magnetic_atom": 0}, {"order": "spins opposed in none of the Mo–Np pairs at 3.76 Å, none at 3.83 Å and all at 4.01 Å", "energy_meV_per_magnetic_atom": 2.3}, {"order": "spins opposed in none of the Mo–Np pairs at 3.76 Å, half at 3.83 Å and half at 4.01 Å", "energy_meV_per_magnetic_atom": 4.8}, {"order": "spins opposed in none of the Mo–Np pairs at 3.76 Å, all at 3.83 Å and none at 4.01 Å", "energy_meV_per_magnetic_atom": 7.4}, {"order": "spins opposed in all of the Mo–Np pairs at 3.76 Å, none at 3.83 Å and none at 4.01 Å", "energy_meV_per_magnetic_atom": 32}, {"order": "Mo opposed to Np (spins opposed in all of the Mo–Np pairs at 3.76 Å, all at 3.83 Å and all at 4.01 Å)", "energy_meV_per_magnetic_atom": 40}]}, "structure": {"cell": {"a": 4.866, "b": 5.358, "c": 5.685, "alpha": 63.55, "beta": 65.24, "gamma": 62.2}, "sites": [["Np", "1a", 0, 0, 0], ["Mo", "1h", 0.5, 0.5, 0.5], ["O", "2i", 0.1378, 0.4139, 0.7361], ["O", "2i", 0.2357, 0.8781, 0.2577], ["O", "2i", 0.45, 0.7339, 0.7315], ["H", "2i", 0.3403, 0.2947, 0.2623]], "relaxed_in": "r²SCAN+U (U = 1 eV on Np and 2.7 eV on Mo)", "starting_structure": "a calculated one from the Alexandria database"}, "ground_state": {"method": "r²SCAN+U", "program": "dft", "energy_above_hull_meV_per_atom": 91}, "notes_on_the_results": {"notes": ["By their coarse meshes of k-points, the list's energies can be several meV off.", "The pairs that O bridges at over 140° are Mo–O–Np at 3.76 Å (141°).", "This is the lowest state found from 19 collinear starts. The list's distances and energies, per Np or Mo atom, are from rougher runs with fewer k-points, on the structure relaxed from parallel spins. With the full k-points, and relaxed only where that promised a gain, the best other state lies 2.3 meV per Np or Mo atom higher. The list leaves out further states, from +9.8 up.", "The electrons with a U may settle in several states, and this is the lowest that a search found in this cell."]}}